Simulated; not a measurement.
{"formula": "RbKPdS2", "space_group": "Imm2", "property": "refractive index and optical absorption", "method": {"name": "r²SCAN+rVV10 by independent particles, moved to HSE06's gap, without excitons, local fields, phonons or spin–orbit coupling", "program": "dft", "known_error": "In our tests on 54 crystals with direct gaps over 1.2 eV, it missed the refractive index measured below the gap by 3% on average, while Abbe numbers were about a quarter too high, and absorption near the edge was often only half the measured."}, "notes": ["The onsets share the error of HSE06's gap. In our tests on nine compounds of Pd, Pt or Ir without moments, none an oxide, fluoride or chloride, HSE06 missed the measured gap by 0.3 eV on average, either way.", "Coordinates of k are in the reciprocal axes of the conventional cell.", "The remaining notes are on the crystal's structure and ground state.", "The gap in r²SCAN+rVV10 is typically 20 to 30% too narrow, by our tests."], "caution": "Some of these results are doubtful; see the notes after them.", "structure": {"cell": {"a": 3.62, "b": 7.207, "c": 9.52}, "sites": [["Rb", "2a", 0, 0, 0], ["K", "2a", 0, 0, 0.382], ["Pd", "2b", 0, 0.5, 0.1892], ["S", "4d", 0, 0.2145, 0.6897]], "relaxed_in": "r²SCAN+rVV10", "starting_structure": "a calculated one from the Open Quantum Materials Database"}, "values": {"refractive_index_at_long_wavelengths": 2.26, "electronic_permittivity": 5.12, "refractive_index_at_589_nm": 2.44, "refractive_index_at_589_nm_by_polarisation": {"along a": 2.83, "along b": 2.42, "along c": 1.99}, "birefringence_at_long_wavelengths": 0.62, "birefringence_at_589_nm": 0.837, "abbe_number": null, "onset_of_direct_absorption_at_1_per_μm_eV": 2.89, "onset_above_band_gap_eV": 0.62, "onset_of_direct_absorption_at_10_per_μm_eV": 3.21, "direct_absorption_at_589_nm_per_μm": 0, "efficiency_of_an_ideal_solar_cell_0.5_μm_thick_by_direct_absorption_percent": 4.3}, "ground_state": {"method": "r²SCAN+rVV10", "program": "dft", "energy_above_hull_meV_per_atom": 7, "magnetic_order": "none"}, "notes_on_the_results": {"notes": ["Every transition is moved up by 1.00 eV, which makes the least direct gap 2.85 eV, as in HSE06. The band gap in HSE06 is 2.26 eV, and without phonons nothing is absorbed between the two.", "The transition across r²SCAN+rVV10's least direct gap, at the zone-boundary point k = (0.5, 0.5, 0.5), is forbidden or nearly so: its Kane energy 2|p|²/m is under 0.01 eV. The first transition at that point whose mean Kane energy is 1 eV or more lies 1.95 eV higher.", "Some polarisation reaches 1 per μm at 2.87 eV, and at 3.01 eV all of them do, a spread of 0.14 eV. By axis, it is first reached at 2.91 eV along a, 2.87 eV along b and 3.01 eV along c.", "Up to 10 eV, the mean ε₂, smoothed by 0.1 eV, has peaks of 8.7 at 3.8 eV, 4.9 at 5.8 eV, 5.0 at 6.5 eV and 3.8 at 9.2 eV.", "The mean index rises by 0.1774 from 656 to 486 nm, for an Abbe number of 8.1, which doesn't count, since with phonons the crystal would absorb some of that light across its indirect gap.", "Sunlight (AM1.5G) offers 9.6 mA/cm² above the band gap of 2.26 eV, of which a film 500 nm thick on a mirror, with no reflection at its front, absorbs 2.4 by direct transitions. With only the radiative loss of a perfect absorber with that gap, a film's efficiency would be 4.3%. With so indirect a gap a real film also absorbs with a phonon's help, as silicon does, and could be far more efficient."]}, "run_times": {"this_property": ["HSE06 single point with band energies (5 atoms, 135 k-points, bands at 9 k-points): 18 s on 16 vCPUs (AMD EPYC).", "r²SCAN+rVV10 single point with independent-particle optics (5 atoms, 135 k-points, 53 bands, k·p interpolation between the k-points): 35 s on 4 vCPUs (Intel Xeon).", "r²SCAN+rVV10 single point with independent-particle optics (5 atoms, 135 k-points, 1 k-point for the optics, 15 empty bands): 21 s on 4 vCPUs (Intel Xeon).", "Together these used 8.5 vCPU-minutes."]}}